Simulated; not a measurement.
{"title": "GaCl₃(g) → GaCl₂* + Cl*, at the two atoms of one dimer (bare Si and bare Ge) on otherwise H-covered Si(001)-2×1", "sort": "dissociative adsorption", "process": "epitaxy on Si from the vapour, or its doping, pretreatment or contamination", "equation": "GaCl₃(g) → GaCl₂* + Cl*", "surface": "H-covered Si(001)-2×1: rows of dimers, eight to a cell. Each dangling bond bears H, except at the reacting site. The site is the two atoms of one dimer (Si and Ge), which are bare. What it costs to uncover a site isn't counted. In the equation, * marks a group on the surface.", "molecules": ["gallium trichloride"], "series": [{"series": "dissociative adsorption, as the reaction changes (crystal: Si; face: (001)-2×1; cover of the other sites: H; at the two atoms of one dimer (bare Si and bare Ge))", "what_changes": "the reaction", "here": "GaCl₃(g) → GaCl₂* + Cl*"}, {"series": "dissociative adsorption, as the site's atoms change (reaction: GaCl₃(g) → GaCl₂* + Cl*; crystal: Si; face: (001)-2×1; cover of the other sites: H; site: the two atoms of one dimer)", "what_changes": "the site's atoms", "here": "at the two atoms of one dimer (bare Si and bare Ge)"}, {"series": "dissociative adsorption, as the site changes (reaction: GaCl₃(g) → GaCl₂* + Cl*; crystal: Si; face: (001)-2×1; cover of the other sites: H; site's atoms: Si and Ge)", "what_changes": "the site", "here": "at the two atoms of one dimer (bare Si and bare Ge)"}], "method": {"slab": "The slab has 7 atomic layers, and was built at the bulk's r²SCAN+rVV10 lattice constants. Its lowest two layers are held, as is the underside's ending of H. The top's reconstruction and cover were chosen, and weren't tested against others. For this record DFT relaxed all but the 64 held atoms of the slab's 158 (GeSi₁₁₁H₄₆), in a periodic cell of 15.37 by 15.37 Å at 90° (2.36 nm²) that is 27.5 Å high.", "dft": "Plane-wave PAW DFT in our DFT code, with a cutoff of 510 eV (around which the plane waves fade out), the single k-point (0.25, 0.25), Gaussian smearing of 0.02 eV and a dipole correction. Each gas is one molecule in a box, at the same cutoff. Structures were converged on r²SCAN+rVV10's own forces, to 0.03 eV/Å unless a doubt says otherwise, by our optimiser, in which a learned potential only chooses the next point. Each energy is then a single point with a search for lower electronic states, magnetic ones included. The values in HSE06-D3(BJ), rev-vdW-DF2, RPBE and ωB97M-V are such single points on r²SCAN+rVV10's structures, and not those methods' own minima or saddles. RPBE has no dispersion term, so can put a state that dispersion binds, as it does a large adsorbed molecule, far too high.", "search": "Paths were searched with the potential PET-MAD (PET-MAD-S 1.6, learned from r²SCAN without spin), with D3(BJ) added. From 2 choices of reacting atoms it relaxed 102 poses with the bonds half made, tried to climb from 15 of them to saddles, and drove the bonds from 10 other starts, and found 10 paths, repeats included. The choices were of these sorts: GaCl₂ goes to the Si atom and Cl to the Ge atom; GaCl₂ goes to the Ge atom and Cl to the Si atom. One of the lowest paths was then tried in DFT. A lower path, or another reaction altogether, may exist. Any barrier between the gas and the path's start wasn't searched for in DFT.", "zero_point_terms": "They are harmonic, from the vibrations of 10 atoms at and around the reacting bonds, with all the others held. Each is for r²SCAN+rVV10's own states, and needn't suit a method whose value is between others.", "warnings": "The optimiser's points go through the program's interface for dynamics, which can warn of a trajectory's energy whenever the search jumps to an unrelated structure. A real change of electronic state at a given structure shows against its single point, and is then listed as a doubt."}, "known_errors": ["This sort of step missed our check against measurements. Against 3 measured activation energies of hydrides' and HCl's sticking on Si(001) and Ge(001), with zero-point terms added and the lowest of our mechanisms for each, r²SCAN+rVV10 was off by 0.33 eV on average (98% of their mean size), and too low in each. On the same structures the error was 0.26 eV (77%) in HSE06-D3(BJ), 0.21 eV (62%) in rev-vdW-DF2, 0.19 eV (57%) in RPBE. An apparent activation energy of sticking is only a rough measure of the saddle's energy from the gas.", "In 94 random steps of this kind, a second search with two to four times the tries found a path more than 0.1 eV lower, or one with no barrier, in 6, where barriers averaged 1.0 eV. Six slower ones hadn't ended, and neither search can find a mechanism that wasn't among its routes.", "On our structures, mostly of non-metals, VASP's single points repeated 133 of r²SCAN+rVV10's barriers to 0.008 eV on average (1% of their mean size), and 159 reaction energies to 0.012 eV (1%). A finer k-mesh moved such values by under 0.01 eV on average (under 1%), and by 0.17 eV at most.", "Energies are electronic ones, extrapolated to no smearing, with no zero-point, thermal or entropy terms and no spin–orbit coupling. They hold for this slab and coverage, and the slab's size wasn't varied for this case."], "doubts": ["Some of these results are doubtful; see the notes after them."], "reacting_bonds": {"site_and_mechanism": "GaCl₂ goes to the Ge atom and Cl to the Si atom", "bonds_to_form": ["Ga159–Ge12", "Cl160–Si11"], "bonds_to_break": ["Ga159–Cl160"]}, "outcome": "No barrier was found along this path. DFT followed it downhill to the reacted state. It starts 0.23 eV below the reactants apart, with the gas's nearest atom 4.2 Å from one of the surface's.", "values": [{"quantity": "barrier from the path's start to its end", "definition": "No saddle was found, in r²SCAN+rVV10. The other methods didn't test that.", "eV": {"r²SCAN+rVV10": 0.0}}, {"quantity": "reaction energy", "definition": "The energy of the path's end less that of the reactants apart. It's negative where the step releases energy. The product is the minimum in which this path ends, and may not be the lowest.", "eV": {"r²SCAN+rVV10": -2.63, "HSE06-D3(BJ)": -2.77, "rev-vdW-DF2": -2.39, "RPBE": -1.7, "ωB97M-V": -2.77}, "agreement": "The slab's 4 methods with dispersion agree on the sign, and span 0.38 eV, or 14% of r²SCAN+rVV10's value. RPBE, without dispersion, has the same sign as r²SCAN+rVV10.", "zero_point_term_to_add_eV": {"r²SCAN+rVV10": 0.04}}], "notes": ["HSE06-D3(BJ)'s values are less sure, since the program warned of the surface before the step (dispersion reference change)."], "states": {"about": "All of these are r²SCAN+rVV10's, unless a key names another method. An atom's number is its place in the cell, and a bonded neighbour is any atom within about 1.3 times the sum of the covalent radii, which at a saddle can be a mere contact. Energies count from the surface before the step, with any arriving gas far away. Bader's charges are left out where their basins were doubtful, and on a slab with covalent bonds between like atoms, where their signs can mislead. Löwdin's are on another scale, and are too positive by the electrons that their orbitals miss, as their mean shows. A slab's gap and edges are those of the whole thin slab at its k-points, surface states and underside included, so they aren't the material's own. Those points omit Γ, so they can overstate even the slab's gap, and serve only to compare states. Where a molecule has no bound empty level, its LUMO is a state of its box. The dipole is the whole cell's, and is positive where its positive end is on top.", "in_order": [{"state": "the surface before the step", "is": "a minimum", "bonded_neighbours_Å": {"Si11": "Si23 2.33, Si27 2.33, Ge12 2.40", "Ge12": "Si11 2.40, Si24 2.46, Si28 2.46"}, "loewdin_charges_e": {"Si11": 0.26, "Ge12": -0.19, "mean of all atoms": 0.04}, "gap_eV": {"r²SCAN+rVV10": 1.22, "HSE06-D3(BJ)": 1.63}, "band_edges_from_the_vacuum_eV": {"r²SCAN+rVV10": {"highest_filled": -5.27, "lowest_empty": -4.05}, "HSE06-D3(BJ)": {"highest_filled": -5.46, "lowest_empty": -3.83}}, "dipole_e_Å": 0.15}, {"state": "the arriving gas", "is": "a molecule of GaCl₃", "lengths_Å": {"Ga159–Cl160": 2.1}, "bonded_neighbours_Å": {"Ga159": "Cl160 2.10, Cl161 2.10, Cl162 2.10", "Cl160": "Ga159 2.10"}, "loewdin_charges_e": {"Ga159": 0.85, "Cl160": -0.21, "mean of all atoms": 0.05}, "homo_lumo_gap_eV": {"r²SCAN+rVV10": 5.66, "HSE06-D3(BJ)": 6.6}}, {"state": "the path's start", "is": "no minimum, but the point from which DFT's free relaxation began, as the potential's search placed it", "energy_eV": -0.23, "lengths_Å": {"Ga159–Ge12": 4.27, "Cl160–Si11": 4.54, "Ga159–Cl160": 2.11}}, {"state": "the path's end", "is": "a minimum", "energy_eV": -2.63, "lengths_Å": {"Ga159–Ge12": 2.4, "Cl160–Si11": 2.11, "Ga159–Cl160": 3.08}, "bonded_neighbours_Å": {"Si11": "Cl160 2.11, Si27 2.34, Si23 2.34, Ge12 2.44", "Ge12": "Si28 2.39, Si24 2.39, Si11 2.44, Ga159 2.40", "Ga159": "Cl161 2.14, Cl162 2.14, Ge12 2.40", "Cl160": "Si11 2.11"}, "loewdin_charges_e": {"Si11": 0.39, "Ge12": -0.16, "Ga159": 0.57, "Cl160": -0.2, "mean of all atoms": 0.04}, "gap_eV": {"r²SCAN+rVV10": 1.98, "HSE06-D3(BJ)": 2.43}, "dipole_e_Å": -0.41}]}, "structures": {"about": "Positions in Å of the reacting groups and the atoms that hold them, with the vacuum along +z. The slab is periodic in its plane, so two bonded atoms may be printed a cell apart. The minima and saddles are r²SCAN+rVV10's.", "the path's start": "Si11 8.75 7.69 14.58; Ge12 11.02 7.70 15.38; Si23 7.78 5.73 13.77; Si24 11.43 5.82 13.83; Si27 7.78 9.65 13.77; Si28 11.42 9.56 13.82; Ga159 10.76 8.10 19.62; Cl160 8.82 7.44 19.12; Cl161 11.02 10.06 20.35; Cl162 12.38 6.76 19.66", "the path's end": "Si11 8.40 7.69 14.89; Ge12 10.84 7.69 14.98; Si23 7.78 5.73 13.76; Si24 11.44 5.72 13.77; Si27 7.78 9.64 13.76; Si28 11.44 9.66 13.77; Ga159 10.86 7.70 17.39; Cl160 7.82 7.69 16.93; Cl161 10.85 9.49 18.55; Cl162 10.90 5.91 18.57"}, "notes_on_the_results": {"doubts": ["Off the path, the search met a minimum at -2.37 eV in r²SCAN+rVV10, in which bonds have already changed (Ga159–Cl160 parted). So there may be an easier way, and no value counts from it."]}, "run_times": ["relaxations with the learned potential PET-MAD and D3(BJ) (158 atoms): 25 s on 8 vCPUs (Intel Xeon).", "r²SCAN+rVV10 relaxation in our DFT code, with the learned potential PET-MAD choosing the steps, 4 runs (158 to 162 atoms): 40 to 88 s each on 16 vCPUs (AMD EPYC).", "r²SCAN+rVV10 single point in our DFT code, with a search for lower electronic states, 6 runs (158 to 162 atoms): 86 to 194 s each on 16 vCPUs (AMD EPYC).", "search for the step's paths with the learned potential PET-MAD and D3(BJ) (162 atoms): 2,185 s on 16 vCPUs (AMD EPYC).", "r²SCAN+rVV10 relaxation of a molecule in our DFT code, with the learned potential PET-MAD choosing the steps (4 atoms): 15 s on 8 vCPUs (AMD EPYC).", "r²SCAN+rVV10 single point of a molecule in our DFT code, with a search for lower electronic states (4 atoms): 17 s on 8 vCPUs (AMD EPYC).", "r²SCAN+rVV10 search for saddles and their ends in our DFT code, with the learned potential PET-MAD choosing the steps (162 atoms): 392 s on 16 vCPUs (AMD EPYC).", "rev-vdW-DF2 single point of a molecule in our DFT code, with a search for lower electronic states (4 atoms): 13 s on 8 vCPUs (AMD EPYC).", "RPBE single point of a molecule in our DFT code, with a search for lower electronic states (4 atoms): 8 s on 8 vCPUs (AMD EPYC).", "HSE06-D3(BJ) single point of a molecule in our DFT code, with a search for lower electronic states (4 atoms): 15 s on 8 vCPUs (AMD EPYC).", "ωB97M-V single point of a molecule in our DFT code, with a search for lower electronic states (4 atoms): 29 s on 8 vCPUs (AMD EPYC).", "rev-vdW-DF2 single point in our DFT code, with a search for lower electronic states (158 atoms): 63 s on 16 vCPUs (AMD EPYC).", "RPBE single point in our DFT code, with a search for lower electronic states (158 atoms): 65 s on 16 vCPUs (AMD EPYC).", "HSE06-D3(BJ) single point in our DFT code, with a search for lower electronic states (158 atoms): 22 s on one H200.", "ωB97M-V single point in our DFT code, with a search for lower electronic states (158 atoms): 79 s on one H200.", "rev-vdW-DF2 single points on 2 structures in our DFT code, with a search for lower electronic states (162 atoms): 200 s on 16 vCPUs (AMD EPYC).", "RPBE single points on 2 structures in our DFT code, with a search for lower electronic states (162 atoms): 132 s on 16 vCPUs (AMD EPYC).", "HSE06-D3(BJ) single points on 2 structures in our DFT code, with a search for lower electronic states (162 atoms): 54 s on one H200.", "ωB97M-V single points on 2 structures in our DFT code, with a search for lower electronic states (162 atoms): 145 s on one H200.", "r²SCAN+rVV10 force constants by finite differences in our DFT code, 3 runs (158 to 162 atoms): 364 to 1,159 s each on 16 vCPUs (AMD EPYC, Intel Xeon).", "r²SCAN+rVV10 force constants by finite differences in our DFT code (4 atoms): 50 s on 8 vCPUs (AMD EPYC)."]}